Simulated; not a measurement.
{"step": "SiH2Cl2* → SiH2Cl* + Cl*", "covered_by": "Mo*, 24 in the cell, or 17.7 a nm²", "face": "Mo₃Si(110)", "about": "Part of a network of reactions for the thermal atomic layer deposition of Mo3Si on itself. The slab was cut from the crystal at rev-vdW-DF2's lattice (a = 4.891 Å), and is 6.7 Å thick, with its lowest 44% of atoms held and Si outermost. In rev-vdW-DF2 it had the lowest surface energy of 15 endings of 5 low-index faces that aren't polar, each in its smallest cell, at chemical potentials midway between those of the film's equilibria with its two neighbouring solids. In rev-vdW-DF2's tests of this slab with Cl, CO and an adatom, a finer k-mesh than the energies' moved an energy of adsorption by up to 0.008 eV (0.5%), a wider cell (where the site was the same) by 0.005 eV (0.3%), and more held layers by 0.05 eV (3.1%), where the percentages are of those energies' mean size.", "method": "Plane-wave PAW DFT in our DFT code. rev-vdW-DF2 made the structures and vibrations, from starts that learned potentials proposed, and r²SCAN+rVV10, optB88-vdW and RPBE are single points on those structures. optB88-vdW is close kin to rev-vdW-DF2, so their agreement shows little. RPBE has no dispersion, so it binds large fragments too weakly, to the slab and to each other. A star marks what is adsorbed. Energies are electronic, with no zero-point energy unless they say so. PET-MAD ran with D3 dispersion. The slab is Mo48Si24, with its lowest 32 atoms held, in a cell of 1.35 nm² by 27.5 Å, with a dipole correction. Its k-mesh is 2×2 shifted for structures and 3×3 shifted for energies, which are extrapolated from a Gaussian smearing of 0.2 eV. Each energy had a search for lower electronic states. rev-vdW-DF2's also tested for a magnet, and the other methods have spin only where it found one. In a bond or a structure the slab's atoms are marked (s) and the layer's (l), and z is from the slab's highest atom under the layer alone. Atoms count as bonded within 1.22 times the sum of their covalent radii plus 0.1 Å, and hollows of different stacking aren't told apart. Wavenumbers are with the slab held still, so by the reduced mass the stretch of a bond to one of its atoms is too low, by up to about half where that atom is much the lighter. The layer is held still too, so the stretch of a heavy atom's bond to one of its light atoms can be several times too low. The layer serves as the surface. Its atoms stay near their places in the lowest arrangement found in which all touch the slab, and none of the slab's moves by over about 1.8 Å. Each energy is taken against that layer alone. Whatever the equation names is added to the whole layer. Whether such a layer would form, or last at a process's temperature, isn't tested here. Each reactant and product is at its lowest found, in a cell of its own with the whole layer. But SiH2Cl2* was sought by landing the free molecule, so a lower form may lie behind a barrier. A path may pass through such a form, and the values still count from the given one.", "the_layer_alone_in_rev-vdW-DF2": {"copies_by_their_bonds": {"Mo to 3 Mo and 3 Si": 8, "Mo to 2 Mo and 2 Si": 8, "Mo to 1 Si": 8}, "contacts_of_bonding_length_between_copies": {"Mo–Mo": 80}}, "search": "The learned potential PET-MAD began 18 scans and 40 guesses with the bonds half made, and refined the lowest. Another search began from a low pose of SiH2Cl2* that DFT had relaxed, and DFT also tried pulling that apart. DFT tried only the lowest few paths, and a lower one may exist. Moves between sites are taken to be faster than the step.", "known_errors": ["Against 15 barriers of small molecules on Ru, Rh, Ir and NiAl, derived from measurements (three are those of functionals that match molecular beams, one of them RPBE), the mean absolute error was 0.41 eV (46% of the mean size) in rev-vdW-DF2, 0.50 (55%) in r²SCAN+rVV10, 0.35 (39%) in optB88-vdW and 0.16 (18%) in RPBE. On average rev-vdW-DF2 put the 7 from the gas 0.56 eV (77%) too low, the 5 splittings on the surface 0.29 eV (31%) too low and the 3 recombinations 0.28 eV (22%) too high. In rev-vdW-DF2, 29 differences between them of over 0.2 eV (0.87 on average) were 58% off, and 86% had the right sign. So rev-vdW-DF2 missed our pass mark (0.2 eV and 25%, with differences under 50% off and 85% right in sign). RPBE met it. Trends between faces are barely tested. No measured case had a halogen, a precursor or a large ligand, or was on Mo or a silicide.", "That check is of clean faces. Among spectators only two values were checked, water's binding among O on Ru and CO's barrier to burning among O on Rh (with 0.44 of a layer, against the measured 0.5), and the mean absolute error was 0.18 eV (20% of the mean size) in rev-vdW-DF2, 0.33 (37%) in r²SCAN+rVV10, 0.18 (21%) in optB88-vdW and 0.27 (30%) in RPBE. These are too few for a pass.", "A lower arrangement may exist. A fragment that is no step's reactant has seldom had such a start.", "Of 161 random states and tops on covered faces, a search twice as long from another seed found one lower by over 0.1 eV for 29 (18%), by 1.12 eV at most, and only a higher one for 25. It found one for 1 of the 2 that had none.", "In 14 random cases with no spin in the narrower cells, VASP's r²SCAN+rVV10 gave the saddles' heights over their two ends within 0.008 eV of this program's on average (1.0% of their mean size), and 0.04 eV at worst."], "outcome": "The top is a saddle that was converged on DFT's forces, with a negative curvature along its mode. DFT relaxations from its two sides gave the structures before and after it. Those could stop at 0.05 eV/Å, so either may be a shelf and no true minimum.", "top_above_the_reactants_eV": {"covered": {"rev-vdW-DF2": 0.03, "r²SCAN+rVV10": 0.05, "optB88-vdW": 0.04, "RPBE": 0.04, "range": "0.02 eV, of values near zero (0.02 eV without RPBE)"}, "clean": {"rev-vdW-DF2": 0.31, "r²SCAN+rVV10": 0.32, "optB88-vdW": 0.33, "RPBE": 0.35}}, "top_above_the_free_molecule_eV": {"covered": {"rev-vdW-DF2": -1.19, "r²SCAN+rVV10": -1.34, "optB88-vdW": -1.2, "RPBE": -0.19, "range": "1.15 eV, 117% of their mean size (0.15 eV without RPBE)", "signs": "agree"}, "clean": {"rev-vdW-DF2": -1.25, "r²SCAN+rVV10": -1.35, "optB88-vdW": -1.11, "RPBE": -0.42}}, "rise_of_the_top_from_the_clean_face_eV": {"rev-vdW-DF2": 0.06, "r²SCAN+rVV10": 0.0, "optB88-vdW": -0.1, "RPBE": 0.23, "range": "0.33 eV, of values near zero (0.16 eV without RPBE)", "signs": "differ"}, "rates": {"about": "By transition-state theory, at kT/h over the highest in free energy of the top and the two sides, with no tunnelling, diffusion or count of equivalent paths. Where two fragments meet, a constant is per site, and is to be multiplied by both coverages. The adsorbate's atoms vibrate harmonically on a rigid slab, with imaginary modes and those under 50 cm⁻¹ raised to that, which understates the entropy of what is loosely bound. They leave out the layer's own vibrations and the entropy of its arrangements. The products apart have no energy here, so no rise to them is counted.", "°C": [200, 300, 400], "forward": {"rev-vdW-DF2_zero_point_change_to_the_top_eV": -0.02, "rev-vdW-DF2_prefactor_over_the_top_at_300_°C_per_s": "4.0e+12", "log10_rate_constant_per_s": {"rev-vdW-DF2": [12.4, 12.5, 12.5], "r²SCAN+rVV10": [12.2, 12.3, 12.4], "optB88-vdW": [12.3, 12.4, 12.4], "RPBE": [12.4, 12.5, 12.5], "range": [0.2, 0.2, 0.1], "range_without_RPBE": [0.2, 0.2, 0.1]}}, "from_the_gas": {"about": "Of an ideal gas that is trapped at every collision, and then either leaves or takes this step, on 15 sites a nm².", "collisions_per_site_and_s_at_10_Pa": [8000.0, 7300.0, 6700.0], "log10_chance_per_collision": {"rev-vdW-DF2": [0.0, 0.0, 0.0], "r²SCAN+rVV10": [0.0, 0.0, 0.0], "optB88-vdW": [0.0, 0.0, 0.0], "RPBE": [-1.9, -2.1, -2.2], "range": [1.9, 2.1, 2.2], "range_without_RPBE": [0.0, 0.0, 0.0]}}}, "in_rev-vdW-DF2": {"apart": {"SiH2Cl2*": "Cl to 2 Mo; Cl to 1 Mo", "Cl*": "Cl to 2 Mo"}, "along_the_path": {"before": {"eV_against_the_top_on_the_structures_mesh": -0.03, "parting_Cl1–Si2_Å": 2.16, "bonded": "Cl to 2 Mo; Cl to 1 Mo"}, "top": {"eV_against_the_top_on_the_structures_mesh": 0.0, "parting_Cl1–Si2_Å": 2.19, "bonded": "Cl to 2 Mo; Cl to 1 Mo"}, "after": {"eV_against_the_top_on_the_structures_mesh": -5.74, "parting_Cl1–Si2_Å": 4.13, "bonded": "Cl to 2 Mo (×2); Si to 6 Mo; H to 3 Mo"}}, "at_the_top": {"bonds_to_the_slab_Å": {"Cl1–Mo(l)": [2.63, 2.64], "Cl5–Mo(l)": [2.55]}, "own_bonds_Å": {"Cl1–Si2": 2.19, "Si2–H3": 1.49, "Si2–H4": 1.48, "Si2–Cl5": 2.14}, "bader_charge_e": -0.27, "bader_charges_e": {"Cl1": -0.77, "Si2": 2.5, "H3": -0.63, "H4": -0.62, "Cl5": -0.75}, "work_function_eV": {"the_layer_alone": 4.19, "with_it": 3.69}, "wavenumbers_cm-1": "149i 34 56 72 90 160 170 311 330 405 593 740 783 2111 2173", "structure_Å": "Cl1 0.00 0.00 4.63; Si2 0.56 -2.01 5.31; H3 0.45 -1.84 6.78; H4 -0.36 -2.99 4.67; Cl5 2.61 -2.57 5.07; Mo(l) 1.56 0.32 2.53; Mo(l) -1.59 -0.03 2.53; Mo(l) 2.39 -2.90 2.55"}}, "notes": ["SiH2Cl* has no energy on this layer, as no state was found in which both stay whole.", "SiH2Cl2* is bound differently on the clean face (Si to 2 Mo and 2 Si; H to 1 Mo (×2)), so the two faces' values are of unlike states.", "SiH2Cl2* is taken as it lands from the gas, with no full bond from its Si to the slab. A form with one may be much lower, and may be the one in which it lands on another face.", "Past the top further bonds part, to give SiH* + 2 Cl* + H*, so the path doesn't end at the equation's products.", "The two faces' tops are bound in unlike ways, so their difference includes a change of path."], "doubts": ["Some of these results are doubtful; see the notes after them."], "notes_on_the_results": {"doubts": ["In rev-vdW-DF2 3 of 4 starts of SiH2Cl2* didn't stay as they were. The lowest of those became SiH* + 2 Cl* + H*, 5.40 eV below the given state, which may be short-lived.", "On PET-MAD 108 of 112 starts of SiH2Cl2* broke up, so it may split as it lands. Its state is only the lowest that stayed whole.", "In rev-vdW-DF2 2 of 3 starts of SiH2Cl2* on the clean face didn't stay as they were. The lowest of those became SiHCl2* + H*, 0.31 eV above the given state, which may be short-lived."]}, "run_times": ["a search for a fragment's layers with the learned potential PET-MAD (100 atoms): 3,486 s on 16 vCPUs (AMD EPYC).", "anneals by molecular dynamics, and relaxations with a learned potential, and not DFT (96 atoms): 92 s on one shared H100.", "relaxations with a learned potential, and not DFT (96 atoms): 1 s on one shared H100.", "rev-vdW-DF2 relaxation of a slab in our DFT code, 4 runs (96 atoms): 214 to 279 s each on 16 vCPUs (AMD EPYC).", "rev-vdW-DF2 single point on a slab in our DFT code, with a search for lower electronic states, 3 runs (96 atoms): 47 to 643 s each on 16 vCPUs (AMD EPYC, Intel Xeon).", "a search for a fragment's poses with the learned potential PET-MAD (101 atoms): 1,555 s on 16 vCPUs (AMD EPYC).", "a search for a step's saddles with the learned potential PET-MAD, 2 runs (101 atoms): 1,356 to 3,132 s each on 16 vCPUs (AMD EPYC, Intel Xeon).", "rev-vdW-DF2 search for a saddle and its ends in our DFT code, with the learned potential PET-MAD choosing the steps, 2 runs (101 atoms): 2,377 to 8,606 s each on 16 vCPUs (Intel Xeon).", "r²SCAN+rVV10 single point on a slab in our DFT code, with a search for lower electronic states, 2 runs (96 to 101 atoms): 383 to 391 s each on 16 vCPUs (Intel Xeon).", "optB88-vdW single point on a slab in our DFT code, with a search for lower electronic states, 2 runs (96 to 101 atoms): 114 to 123 s each on 16 vCPUs (Intel Xeon).", "RPBE single point on a slab in our DFT code, with a search for lower electronic states, 2 runs (96 to 101 atoms): 61 to 105 s each on 16 vCPUs (AMD EPYC, Intel Xeon).", "rev-vdW-DF2 single point on a slab in our DFT code, with a search for lower electronic states (101 atoms): 737 s on 32 vCPUs (Intel Xeon).", "rev-vdW-DF2 force constants of an adsorbate by finite differences in our DFT code (101 atoms): 1,544 s on 16 vCPUs (Intel Xeon)."]}